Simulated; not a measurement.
{"formula": "TlIBr3", "space_group": "P-1", "property": "orbital make-up of the electronic states", "method": {"name": "r²SCAN+rVV10, with Löwdin's projections of the states", "program": "our DFT code", "known_error": "In our tests on 61 crystals, our DFT code and VASP agreed within 0.05 eV on a centre and 1 point on a share nine times in ten, but another choice of orbitals often changes a share by 10 to 60% of itself, and typically moves a centre by 0.1 eV, or by 0.3 for an early metal's d and 0.7 for a metal's p."}, "notes": ["Our DFT code projects the states on free atoms' orbitals, made orthogonal by Löwdin's method, and our own script averages over energy, so counts and shares are approximate.", "A shell's centre is the mean energy of the middle 80% of its filled states, over all its element's atoms, and its marks are the means around their 10% and 90% points. Its count includes its share of the bonds, so a formally empty shell has one too.", "Energies are from the valence-band top, and states are counted down to −17 eV. A shell may have gaps between its marks, so its centre is a mean and needn't be a level. Weight in a distant band can pull a mark far out, and the centre too.", "The shares of the highest filled and the lowest empty state are means over any states that are degenerate with them. Those within 0.3 eV can differ, since a flatter band nearby can outweigh that state.", "The rest of the states lies in shells that aren't named, such as most elements' outer s, or in no orbital, as between the atoms.", "These states are calculated without spin–orbit coupling, which would split Br 4p, I 5p and Tl 6p."], "caution": "The crystal's structure or ground state is in some doubt; see the notes after the results.", "structure": {"cell": {"a": 5.461, "b": 8.1, "c": 8.997, "alpha": 120.5, "beta": 100.23, "gamma": 87.44}, "sites": [["Tl", "2i", 0.2436, 0.1534, 0.3468], ["I", "2i", 0.2612, 0.397, 0.8536], ["Br", "2i", 0.2091, 0.1446, 0.9586], ["Br", "2i", 0.2057, 0.7884, 0.4161], ["Br", "2i", 0.2725, 0.6037, 0.7003]], "relaxed_in": "r²SCAN+rVV10", "starting_structure": "a calculated one from the Alexandria database"}, "values": {"filled_shells": {"Tl 6s": {"electrons_per_atom": 2.0, "centre_eV": -3.54, "lower_mark_eV": -5.1, "upper_mark_eV": -0.5}, "Tl 6p": {"electrons_per_atom": 0.8, "centre_eV": null, "lower_mark_eV": null, "upper_mark_eV": -1.1}, "I 5p": {"electrons_per_atom": 4.4, "centre_eV": -3.32, "lower_mark_eV": null, "upper_mark_eV": -0.7}, "Br 4p": {"electrons_per_atom": 5.3, "centre_eV": -1.75, "lower_mark_eV": -4.3, "upper_mark_eV": -0.6}}, "shares_within_0.3_eV_of_the_valence_band_top_percent": {"Br 4p": 66, "I 5p": 17, "Tl 6s": 14, "Tl 6p": 1, "the rest": 2}, "shares_within_0.3_eV_of_the_conduction_band_bottom_percent": {"I 5p": 58, "Br 4p": 33, "Tl 6p": 5, "Tl 6s": 2, "the rest": 2}, "shares_of_the_highest_filled_state_percent": {"Br 4p": 66, "Tl 6s": 17, "I 5p": 15, "the rest": 2}, "shares_of_the_lowest_empty_state_percent": {"I 5p": 60, "Br 4p": 29, "Tl 6p": 8, "Tl 6s": 1, "the rest": 2}}, "ground_state": {"method": "r²SCAN+rVV10", "program": "our DFT code", "energy_above_hull_meV_per_atom": 81, "magnetic_order": "none"}, "notes_on_the_results": {"notes": ["Part of Tl 6p lies far down, among the s bands, which pull its lower mark down to −14.7 eV, and can pull its centre too, which comes out at −4.73 eV, so neither is given as a value.", "Part of I 5p lies far down, among the s bands, which pull its lower mark down to −6.0 eV, so that isn't given as a value.", "The remaining notes are on the crystal's structure and ground state.", "The crystal's relaxation moved far from the starting structure.", "At its size, the gap in r²SCAN+rVV10 is typically 20 to 40% too narrow, by our tests, and can be under half the real one."]}, "run_times": {"this_property": ["Our DFT code, r²SCAN+rVV10 single point with density of states (10 atoms, 96 k-points, 704-point k-mesh for the density of states): 61 s on 16 vCPUs (Intel Xeon)."]}}